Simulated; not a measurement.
{"formula": "La2Ti2O7", "space_group": "P2_1", "property": "the gap and the moments in a hybrid functional", "method": {"name": "a hybrid functional, starting from the crystal as relaxed in r²SCAN", "program": "dft", "settings": {"hybrid": "r2SCAN0"}, "run_in": "r²SCAN0", "as_run": ["The DFT code calculated the crystal as relaxed in r²SCAN, with no atom moved, in r²SCAN0, which has 25% exact exchange at every range, with the rest of exchange and correlation from r²SCAN."], "in_general": "Bands and any moments are made self-consistent in the hybrid from the ground state's magnetic order, with atoms held and without spin–orbit coupling. The less a crystal screens, the more exact exchange it needs. In our tests against 125 nonmagnetic solids' measured gaps, HSE06 was mostly nearer where PBE0 gave under 5 eV, which averaged 0.5 too wide. PBE0 was nearer above. Beyond 6.5 eV both fell short. The DFT code gives the levels and the moments, and our own scripts find the band edges among them."}, "notes": ["The DFT code calculated the crystal as relaxed in r²SCAN, with no atom moved, in r²SCAN0, which has 25% exact exchange at every range, with the rest of exchange and correlation from r²SCAN."], "values": {"band_gap_by_r²SCAN0_in_eV": 5.55}, "structure": {"cell": {"a": 7.784, "b": 5.564, "c": 13.078, "beta": 98.57}, "sites": [["La", "2a", 0.1474, 0, 0.0819], ["La", "2a", 0.2267, 0.5906, 0.4026], ["La", "2a", 0.2792, 0.0963, 0.6148], ["La", "2a", 0.3505, 0.5429, 0.8894], ["Ti", "2a", 0.0318, 0.5845, 0.6193], ["Ti", "2a", 0.0775, 0.0533, 0.8225], ["Ti", "2a", 0.4168, 0.5491, 0.1741], ["Ti", "2a", 0.4726, 0.0858, 0.379], ["O", "2a", 0.0334, 0.3308, 0.5178], ["O", "2a", 0.0297, 0.8959, 0.686], ["O", "2a", 0.0864, 0.7929, 0.9076], ["O", "2a", 0.1033, 0.3861, 0.7266], ["O", "2a", 0.1216, 0.2734, 0.9303], ["O", "2a", 0.1741, 0.6319, 0.1952], ["O", "2a", 0.2233, 0.0508, 0.3924], ["O", "2a", 0.2733, 0.6612, 0.5932], ["O", "2a", 0.3274, 0.0217, 0.8084], ["O", "2a", 0.3834, 0.2782, 0.1028], ["O", "2a", 0.4033, 0.7633, 0.0611], ["O", "2a", 0.4381, 0.4001, 0.3154], ["O", "2a", 0.476, 0.3302, 0.5197], ["O", "2a", 0.4897, 0.8919, 0.2704]], "relaxed_in": "r²SCAN", "starting_structure": "a measured one from the Crystallography Open Database"}, "notes_on_the_results": {"notes": ["Band gap (r²SCAN0): 5.55 eV, indirect, from a point near k = (0, 0.18, 0) to Γ. At their nearest, the two edges' k-points lie 0.20 Å⁻¹ apart. The least direct gap is 5.56 eV, at Γ. r²SCAN's own gap is 3.31 eV, and its least direct gap is 3.33 eV. Here k is in the reciprocal axes of the conventional cell."]}, "run_times": {"this_calculation": ["r²SCAN0 single point with band energies (44 atoms, 12 k-points, bands at 7 k-points): 2.6 min on 16 vCPUs (AMD EPYC)."]}}